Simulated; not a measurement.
{"formula": "Rb2TeSe", "space_group": "Pnma", "property": "orbital make-up of the electronic states", "method": {"name": "r²SCAN+rVV10, with Löwdin's projections of the states", "program": "our DFT code", "known_error": "In our tests on 61 crystals, our DFT code and VASP agreed within 0.05 eV on a centre and 1 point on a share nine times in ten, but another choice of orbitals often changes a share by 10 to 60% of itself, and typically moves a centre by 0.1 eV, or by 0.3 for an early metal's d and 0.7 for a metal's p."}, "notes": ["Our DFT code projects the states on free atoms' orbitals, made orthogonal by Löwdin's method, and our own script averages over energy, so counts and shares are approximate.", "A shell's centre is the mean energy of the middle 80% of its filled states, over all its element's atoms, and its marks are the means around their 10% and 90% points. Its count includes its share of the bonds, so a formally empty shell has one too.", "Energies are from the valence-band top, and states are counted down to −17 eV. A shell may have gaps between its marks, so its centre is a mean and needn't be a level. Weight in a distant band can pull a mark far out, and the centre too.", "The shares of the highest filled and the lowest empty state are means over any states that are degenerate with them. Those within 0.3 eV can differ, since a flatter band nearby can outweigh that state.", "The rest of the states lies in shells that aren't named, such as most elements' outer s, or in no orbital, as between the atoms. Most metals' empty p shells aren't projected on, so their neighbours' counts and shares take in part of that weight.", "These states are calculated without spin–orbit coupling, which would split Rb 4p, Se 4p and Te 5p.", "The remaining notes are on the crystal's structure and ground state.", "The gap in r²SCAN+rVV10 is typically 20 to 30% too narrow, by our tests."], "values": {"filled_shells": {"Rb 4p": {"electrons_per_atom": 6.0, "centre_eV": -11.28, "lower_mark_eV": -11.6, "upper_mark_eV": -11.0}, "Te 5s": {"electrons_per_atom": 1.9, "centre_eV": -9.93, "lower_mark_eV": -12.0, "upper_mark_eV": -7.8}, "Te 5p": {"electrons_per_atom": 4.6, "centre_eV": -1.57, "lower_mark_eV": -3.7, "upper_mark_eV": -0.4}, "Se 4p": {"electrons_per_atom": 4.9, "centre_eV": -1.73, "lower_mark_eV": -4.0, "upper_mark_eV": -0.4}}, "shares_within_0.3_eV_of_the_valence_band_top_percent": {"Se 4p": 50, "Te 5p": 45, "Te 5s": 1, "the rest": 5}, "shares_within_0.3_eV_of_the_conduction_band_bottom_percent": {"Te 5p": 47, "Se 4p": 30, "Te 5s": 1, "the rest": 23}, "shares_of_the_highest_filled_state_percent": {"Se 4p": 50, "Te 5p": 45, "the rest": 4}, "shares_of_the_lowest_empty_state_percent": {"Te 5p": 41, "Se 4p": 23, "Te 5s": 3, "the rest": 34}}, "structure": {"cell": {"a": 9.431, "b": 9.756, "c": 6.511}, "sites": [["Rb", "8d", 0.1252, 0.0479, 0.2523], ["Te", "4c", 0.125, 0.25, 0.7506], ["Se", "4c", 0.3762, 0.25, 0.4899]], "relaxed_in": "r²SCAN+rVV10", "starting_structure": "a calculated one from the Alexandria database"}, "ground_state": {"method": "r²SCAN+rVV10", "program": "our DFT code", "energy_above_hull_meV_per_atom": 0, "magnetic_order": "none"}, "notes_on_the_results": {"notes": ["The highest energy at which Rb 4p holds most of the states is −10.86 eV, and the next band begins 0.65 eV above that."]}, "run_times": {"this_property": ["Our DFT code, r²SCAN+rVV10 single point with density of states (16 atoms, 36 k-points, 324-point k-mesh for the density of states): 29 s on 16 vCPUs (AMD EPYC)."]}}